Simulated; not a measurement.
{"formula": "RbB5O6(OH)4·2H2O", "space_group": "Aea2", "property": "surface energy and band edges", "of": {"face": "(0 0 1)", "terminations": ["2 H, with 2 O at 0.55 Å beneath it as cut", "2 H, with 2 O at 0.48 Å beneath it as cut"]}, "method": {"name": "r²SCAN+rVV10 on a slab", "program": "dft"}, "notes": ["The cut parts a slightly buckled plane of atoms, and a face that ends in the whole plane can have very different values.", "The cut breaks 3.3 Rb–O (3.08 Å) bonds per nm², besides 6.5 H···O (1.68 to 1.80 Å) hydrogen bonds, for the two new faces together.", "The slab's two sides differ, so its energy and stress are their means, and any pair of numbers is in the order of the terminations.", "The slab is bare and stoichiometric. A learned potential (PET-OMat) chose its cut.", "The remaining notes are on the crystal's structure and ground state.", "The gap in r²SCAN+rVV10 is typically 20 to 30% too narrow, by our tests."], "caution": "Some of these results are doubtful; see the notes after them.", "structure": {"cell": {"a": 11.217, "b": 10.896, "c": 9.091}, "sites": [["Rb", "4a", 0, 0, -0.0015], ["H", "8b", -0.0052, 0.2405, 0.2633], ["H", "8b", 0.016, 0.1454, 0.6573], ["H", "8b", 0.1689, 0.3282, 0.2289], ["H", "8b", 0.2566, 0.1843, 0.1458], ["B", "4a", 0, 0, 0.4051], ["B", "8b", 0.1866, 0.4048, 0.8112], ["B", "8b", 0.2014, 0.0543, 0.5013], ["O", "8b", 0.0233, 0.3241, 0.2464], ["O", "8b", 0.0657, 0.4134, 0.8104], ["O", "8b", 0.0813, 0.0707, 0.5002], ["O", "8b", 0.223, 0.1139, 0.0933], ["O", "8b", 0.2425, 0.3262, 0.7174], ["O", "8b", 0.2445, 0.4727, 0.4062]], "relaxed_in": "r²SCAN+rVV10", "starting_structure": "a measured one from the Crystallography Open Database", "slab": {"atoms": 260, "thickness_A": 22.7, "surface_cell": {"a": 10.9, "b": 11.22, "gamma": 90.0}}}, "values": {"mean_surface_energy_J_per_m2": null, "ionisation_energy_eV": null, "electron_affinity_eV": null}, "ground_state": {"method": "r²SCAN+rVV10", "program": "dft", "energy_above_hull_meV_per_atom": 6, "magnetic_order": "none"}, "notes_on_the_results": {"notes": ["As cut, the slab has an electric field inside, from a polar cut or from charge that passes between its sides, and it wasn't relaxed. Another termination of this face needn't have one. Such a field tilts a slab's levels, and makes its energy depend on its thickness. So its figures are unreliable, and none is given as a value."], "on_the_method": {"known_error": "None applies, since it gives no value."}}, "run_times": {"this_property": ["The learned potential PET-OMat, first guess at the structure, which DFT may not use (52 atoms): 14 s on 4 vCPUs (AMD EPYC).", "The learned potential PET-OMat, screening and relaxations of candidate slabs, 5 runs: from 2.3 min (at most 128 atoms, 1 face) to 13 min (at most 200 atoms, 6 faces) on 16 vCPUs (AMD EPYC), summing to 34 min.", "r²SCAN+rVV10 relaxation in a fixed cell, 4 runs (cell with vacuum): from 52 s (52 atoms, 9 k-points, 11 steps) to 96 s (104 atoms, 4 k-points, 8 steps) on 16 vCPUs (Intel Xeon), summing to 4.9 min.", "r²SCAN+rVV10 single point, 12 runs: from 9 s (52 atoms, 3×3×3 k-mesh) to 70 s (260 atoms, 4 k-points, cell with vacuum) on 16 vCPUs, summing to 7.0 min.", "r²SCAN+rVV10 single point with band energies, 3 runs: from 7 s (52 atoms, 16 k-points, bands at 1 k-point) to 2.4 min (156 atoms, 6 k-points, bands at 12 k-points, cell with vacuum) on 16 vCPUs (Intel Xeon), summing to 3.9 min.", "r²SCAN+rVV10 single point with band energies (52 atoms, 8 k-points, bands at 1 k-point): 22 s on 4 vCPUs (Intel Xeon).", "HSE06 single point, 3 runs: from 21 s (52 atoms, 8 k-points) to 2.0 min (104 atoms, 4 k-points, cell with vacuum) on 16 vCPUs, summing to 3.2 min.", "Together these used 14 vCPU-hours.", "These runs were for 4 cuts of its faces together."]}}